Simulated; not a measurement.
{"formula": "BiCu3S3", "space_group": "P2_12_12_1", "property": "an insulator's optical gap, which is its quasiparticle gap less the exciton's binding", "method": {"name": "G₀W₀ with the Wannier–Mott model, starting from the crystal as relaxed in r²SCAN", "program": "dft", "as_run": ["Optical gap by G₀W₀, with the Wannier–Mott model in place of the Bethe–Salpeter equation, in the DFT code, from r²SCAN's states on its structure from r²SCAN. Spin–orbit coupling, phonons and the ions' screening are left out."], "by_quantity": ["optical gap: G₀W₀ and the Wannier–Mott model, for the lowest exciton, which may be dark or indirect; estimated for the indirect exciton, with the direct one at 1.67 eV, and with the binding by the Wannier–Mott model"], "in_general": "The lowest singlet exciton's binding energy is taken off G₀W₀'s gap from r²SCAN. Spin–orbit coupling, phonons and the ions' screening are left out. The result missed 45 measured optical gaps above 3 eV by 0.4 eV on average, against HSE06's 0.8. It averaged 0.3 eV too low above 5 eV. Those tests extrapolated the basis, where this calculation takes the DFT code's correction for it, and their errors needn't hold where compact d or f levels form a band edge. The DFT code calculates the quasiparticle levels and solves the equation. Our own scripts extrapolate both in k-points, apply the DFT code's correction for the incomplete basis, subtract the binding from the gap, and solve the Wannier–Mott model for an exciton that is too wide.", "caveats": ["No parameter was fitted to measurement, but r²SCAN is G₀W₀'s usual start here because it came nearest to measured gaps in tests, which may have included this crystal."]}, "notes": ["Optical gap by G₀W₀, with the Wannier–Mott model in place of the Bethe–Salpeter equation, in the DFT code, from r²SCAN's states on its structure from r²SCAN. Spin–orbit coupling, phonons and the ions' screening are left out."], "caution": "Some of these results are doubtful; see the notes after them.", "structure": {"cell": {"a": 6.659, "b": 7.73, "c": 10.46}, "sites": [["Bi", "4a", 0.1232, 0.1961, 0.263], ["Cu", "4a", 0.0256, 0.5599, 0.5417], ["Cu", "4a", 0.0645, 0.1734, 0.5962], ["Cu", "4a", 0.1282, 0.3637, 0.9145], ["S", "4a", 0.0932, 0.8088, 0.4271], ["S", "4a", 0.1019, 0.8271, 0.0585], ["S", "4a", 0.118, 0.5514, 0.7491]], "relaxed_in": "r²SCAN", "starting_structure": "a measured one from the Crystallography Open Database"}, "values": {"optical_gap_by_G₀W₀_and_the_Wannier–Mott_model_in_eV": "1.54 (estimated for the indirect exciton, with the direct one at 1.67 eV, and with the binding by the Wannier–Mott model)", "energy_of_the_lowest_direct_exciton_by_G₀W₀_and_the_Wannier–Mott_model_in_eV": 1.67, "excess_of_the_least_direct_gap_over_the_band_gap_by_G₀W₀_before_the_exciton_in_eV": 0.13, "binding_energy_of_the_exciton_that_the_optical_gap_counts_in_eV": "0.06 (by the Wannier–Mott model)", "band_gap_by_G₀W₀_before_the_exciton_in_eV": 1.6, "is_found_to_have_a_dark_or_weak_lowest_exciton_with_no_bright_line_within_0.4_eV_(counted_as_no_if_its_brightness_isn't_calculated)": false}, "notes_on_the_results": {"notes": ["Band gap by G₀W₀: 1.60 eV, indirect, from Γ to the zone-boundary point k = (0.5, 0, 0.5). The least direct gap is 1.73 eV, at a point near k = (0, 0.19, 0). Here k is in the reciprocal axes of the conventional cell.", "The exciton is too wide for the equation's k-meshes, so its binding there isn't settled. The Wannier–Mott model stands in, with r²SCAN's masses and an electronic permittivity of 10.32 by perturbation theory. It gives a binding energy of 0.06 eV. The model is solved variationally, with a hydrogen-like orbit that has its own radius along each axis, since a mean over directions would bind this exciton too weakly. The exciton's brightness isn't calculated.", "Optical gap: 1.54 eV, with a numerical error of about 0.25 eV. That error's share from the basis isn't measured for this crystal, but is taken as 40% of G₀W₀'s correction for it, and at least 0.25 eV. The optical gap is an estimate of the indirect exciton's energy. Only the direct exciton is calculated, which lies at 1.67 eV, and the indirect one is taken to be bound as strongly. Light makes an indirect exciton only with a phonon, so absorption begins weakly.", "The compact d levels of Cu converge very slowly with the basis in GW, so where they form a band edge, the gap rests on the DFT code's correction for that basis, and may be off by a few tenths of an eV. Spin–orbit coupling narrows r²SCAN's gap by 0.39 eV, which isn't included."], "on_the_method": {"caveats": ["The exciton is too wide for the equation's k-meshes, so its binding there isn't settled. The Wannier–Mott model stands in, with r²SCAN's masses and an electronic permittivity of 10.32 by perturbation theory. It gives a binding energy of 0.06 eV.", "The optical gap is an estimate of the indirect exciton's energy.", "The compact d levels of Cu converge very slowly with the basis in GW, so where they form a band edge, the gap rests on the DFT code's correction for that basis, and may be off by a few tenths of an eV."], "uncertainty_of_the_calculation": {"optical gap": "0.25 eV"}}}, "run_times": {"this_calculation": ["G₀W₀@r²SCAN quasiparticle energies with their ground state (28 atoms, 4 k-points, 1,403 bands, 100 eV screening cutoff): 2.0 min on 4 vCPUs (AMD EPYC).", "G₀W₀@r²SCAN quasiparticle energies with their ground state (28 atoms, 16 k-points, 1,403 bands, 100 eV screening cutoff): 2.1 min on 60 vCPUs (AMD EPYC).", "G₀W₀@r²SCAN quasiparticle energies without the basis correction, with their ground state (28 atoms, 16 k-points, 1,403 bands, 100 eV screening cutoff): 12 min on 16 vCPUs (Intel Xeon).", "G₀W₀@r²SCAN quasiparticle energies with the basis correction, with their ground state (28 atoms, 16 k-points, 890 bands, 100 eV screening cutoff): 7.2 min on 16 vCPUs (Intel Xeon).", "r²SCAN single point with band energies, 5 runs (28 atoms): from 14 s (54 k-points, bands at 2 k-points) to 43 s (72 k-points, bands at 53 k-points) on 16 vCPUs, summing to 2.7 min.", "r²SCAN DFPT permittivity and Born charges with their ground state (28 atoms, 90 k-points, 360-point k-mesh for the field's response in a reduced basis): 16 min on 16 vCPUs (AMD EPYC).", "BSE@r²SCAN singlet and triplet excitons with their ground state and RPA screening, 4 runs (28 atoms, 12 valence and 7 conduction bands, 432 empty bands in the screening, 50 eV screening cutoff): from 2.0 min (12 k-points) to 21 min (36 k-points) on 16 vCPUs, summing to 31 min.", "r²SCAN+SOC single point with band energies (28 atoms, 36 k-points, with a search for the band edges over many further k-points): 2.2 min on 16 vCPUs (AMD EPYC).", "Together these used 21 vCPU-hours."]}}